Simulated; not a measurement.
{"formula": "Hf2S", "space_group": "P-3m1", "property": "phonon-limited electrical resistivity", "method": {"name": "Harmonic phonons and their coupling to the electrons by linear response in r²SCAN, without spin–orbit coupling, and then the Boltzmann equation, whose result our own script scales to the converged plasma energy", "program": "dft", "known_error": "In our tests it gave 0.35 to 1.6 times the measured resistivities of 37 compounds, and typically 0.85 times."}, "notes": ["The mesh of phonons stands for a supercell 13 Å wide. The electrons' smearing of 0.4 eV, with which the phonons were calculated, can hide a weak charge-density wave. For the sums over the Fermi surface, the phonons and their coupling were interpolated onto a much denser mesh.", "The resistivity that is given without an axis is the inverse of the conductivity's mean over directions, the mean free path is a mean too, and the plasma energy a root mean square.", "In our tests on 20 superconductors, λ in r²SCAN was typically 1.5 times the value inferred from experiment."], "caution": "Some of these results are doubtful; see the notes after them.", "values": {"resistivity_300K_microohm_cm": 23, "resistivity_by_axis_300K_microohm_cm": {"a": 30, "c": 15}, "resistivity_rise_300K_percent_per_K": 0.36, "resistivity_77K_microohm_cm": 3.8, "resistivity_of_8nm_wire_along_best_of_three_axes_300K_microohm_cm": 36, "current_weighted_mean_free_path_300K_nm": 12, "drude_lifetime_300K_fs": 18, "electronic_thermal_conductivity_by_wiedemann_franz_300K_W_per_m_K": 32, "plasma_energy_eV": 3.5, "plasma_energy_by_axis_eV": {"a": 3.0, "c": 4.3}, "root_mean_square_fermi_speed_1e6_m_per_s": 0.62, "states_of_both_spins_at_fermi_level_per_eV_per_atom": 0.23, "electron_phonon_coupling_lambda": 0.21, "transport_electron_phonon_coupling": 0.24, "phonon_energy_below_which_half_of_the_transport_coupling_lies_meV": 15, "phonon_energy_below_which_half_of_the_resistivity_at_77K_lies_meV": 14}, "structure": {"cell": {"a": 3.429, "c": 5.688}, "sites": [["Hf", "2d", "1/3", "2/3", 0.294], ["S", "1a", 0, 0, 0]], "relaxed_in": "r²SCAN", "starting_structure": "a calculated one from the Alexandria database"}, "ground_state": {"method": "r²SCAN", "program": "dft", "energy_above_hull_meV_per_atom": 30, "magnetic_order": "none"}, "notes_on_the_results": {"notes": ["The density of states is averaged over much less than 0.1 eV, and a mean over that range differs from it.", "In μΩ cm, the resistivity is 1207 times the transport coupling, λ_tr, over the square of the plasma energy in eV, times 0.96 for how fully 300 K excites the phonons, and times 0.99 for the rest: the current favours the states that scatter least, and the bands change within kT of the Fermi level. The rise with temperature and the value at 77 K are by Ziman's formula, which at 77 K lay 10 to 80% above the full Boltzmann equation in our tests.", "The wire is a square one along c, the best of three directions at right angles, whose walls scatter every electron diffusely. Wires in other directions may differ: in our two tests on cubic metals, they gave up to 7% more in NiAl, and about twice as much in ReO₃.", "The mean free path isn't scaled to the converged plasma energy, and its convergence with the mesh for the Fermi surface wasn't checked. With an eighth of the points on the mesh for the Fermi surface, the resistivity comes out within 1%, and the wire's differs by under 1%. The full mesh's density of states is within 3% of the converged one. The phonons' own mesh wasn't refined. At q = (0, 0, 0.5) and q = (0.5, 0, 0.5) in the reciprocal axes of the cell that is given, where a distortion would double the primitive cell, the phonons are merely interpolated, so an instability there could be missed.", "The remaining notes are on the crystal's structure and ground state.", "The crystal lies 30 meV per atom above another structure of this formula, one from the Materials Project in space group P6_3/mmc."]}, "run_times": {"this_property": ["r²SCAN single point (3 atoms, 196 k-points): 5 s on 4 vCPUs (Intel Xeon Platinum 8259CL).", "r²SCAN relaxation, 2 runs (3 atoms, 3 steps): 6 s (847 k-points) and 14 s (4,356 k-points) on 4 vCPUs.", "r²SCAN DFPT electron–phonon coupling with its ground state, Boltzmann resistivity and Eliashberg equations (3 atoms, 972 k-points, 36-point q-mesh, 18,432-point fine k- and q-mesh): 12 min on 60 vCPUs (Intel Xeon).", "Together these used 12 vCPU-hours."]}}